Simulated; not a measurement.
{"formula": "InTa3(PO4)6", "space_group": "Pc", "property": "relaxed structure and formation energy", "method": {"name": "r²SCAN", "program": "dft", "known_error": "On oxides and halides in our tests, it missed measured formation enthalpies by 0.07 eV per atom and volumes by 1% on average. Its competing phases and elements may have used any of our builds. Put on one zero, their energies agreed within 0.13 meV per atom in nine of ten, but about one magnetic run in fifty ended in another state."}, "notes": ["The values with spin–orbit coupling rest on a further run, with no atom moved. All the others leave it out.", "The hull is built from a list of measured and predicted phases of these elements, in the same method. Most of those were relaxed by a learned potential and then loosely by DFT, which in a few left the potential's cell as it was.", "In our tests the cohesive energies of 22 transition metals missed by 0.4 eV per atom on average, and a compound carries its elements' errors in proportion.", "A label such as Ta1 counts that element's sites, in the structure's order.", "Our list of phases has no other structure of this formula, so none was compared.", "In a wide-gap oxide of Ti, V, Nb, Ta, Mo or W, the gap in r²SCAN is typically 0 to 15% below the measured edge of absorption, by our tests."], "values": {"formation_energy_eV_per_atom": -2.629, "energy_above_hull_meV_per_atom": 0, "cohesive_energy_eV_per_atom": 6.0, "band_gap_eV": 4.31, "gap_is_direct": false, "least_direct_gap_eV": 4.36, "density_g_per_cm3": 4.37, "volume_Å3_per_atom": 13.71, "magnetic_order": "none", "formation_energy_with_spin_orbit_eV_per_atom": -2.627, "band_gap_with_spin_orbit_eV": 4.22, "least_direct_gap_with_spin_orbit_eV": 4.27, "dimensions_of_bonding": 3, "is_polar": true, "nearest_neighbours_Å": {"P–O": 1.49, "Ta–O": 1.94, "In–O": 2.09}, "neighbours": {"In": "6 O at 2.09 to 2.17 Å [InO₆ octahedron, angles 86 to 96°]", "Ta1, Ta2 and Ta3": "6 O at 1.94 to 1.99 Å [TaO₆ octahedron, angles 86 to 95°]", "P1, P2, P3, P4, P5 and P6": "4 O at 1.49 to 1.55 Å", "O1, O3, O4, O7, O8, O9, O10, O11, O12, O13, O14, O15, O16, O17, O18, O21, O23 and O24": "1 P at 1.54 to 1.55 Å and 1 Ta at 1.94 to 1.99 Å (P–O–Ta 144 to 172°)", "O2, O5, O6, O19, O20 and O22": "1 P at 1.49 Å and 1 In at 2.09 to 2.17 Å (P–O–In 139 to 155°)"}, "lowest_mixture_of_other_formulas": [{"formula": "TaO(PO4)", "space_group": "Pnma", "share_of_atoms": 0.618, "formation_energy_eV_per_atom": -2.812, "structure_is_from": "the Materials Project"}, {"formula": "InP3O9", "space_group": "Cc", "share_of_atoms": 0.382, "formation_energy_eV_per_atom": -2.269, "structure_is_from": "the Materials Project"}], "energy_above_that_mixture_meV_per_atom": -25}, "structure": {"cell": {"a": 8.687, "b": 8.8, "c": 14.916, "beta": 125.13}, "sites": [["In", "2a", 0.001, 0.2182, 0.0006], ["Ta", "2a", 0.2389, 0.2181, 0.7386], ["Ta", "2a", 0.5083, 0.2838, 0.5058], ["Ta", "2a", 0.7405, 0.2826, 0.2375], ["P", "2a", 0.1157, 0.1407, 0.4737], ["P", "2a", 0.3428, 0.3625, 0.9762], ["P", "2a", 0.408, 0.1379, 0.2642], ["P", "2a", 0.6198, 0.3673, 0.7635], ["P", "2a", 0.8351, 0.002, 0.6183], ["P", "2a", 0.9086, 0.4985, 0.6267], ["O", "2a", 0.0107, 0.1028, 0.6934], ["O", "2a", 0.0777, 0.0254, 0.9513], ["O", "2a", 0.093, 0.4069, 0.6904], ["O", "2a", 0.1752, 0.1877, 0.5888], ["O", "2a", 0.1828, 0.3672, -0.0126], ["O", "2a", 0.2259, 0.199, 0.1694], ["O", "2a", 0.2743, 0.1845, 0.4611], ["O", "2a", 0.3052, 0.2497, 0.8858], ["O", "2a", 0.3777, 0.4801, 0.4449], ["O", "2a", 0.3901, 0.0306, 0.7855], ["O", "2a", 0.4604, 0.3361, 0.7778], ["O", "2a", 0.4712, 0.2278, 0.3691], ["O", "2a", 0.537, 0.3376, 0.6422], ["O", "2a", 0.5296, 0.3125, 0.0828], ["O", "2a", 0.5705, 0.1505, 0.2503], ["O", "2a", 0.6566, 0.0978, 0.5746], ["O", "2a", 0.663, 0.4603, 0.2832], ["O", "2a", 0.7475, 0.3828, 0.5623], ["O", "2a", 0.7874, 0.2684, 0.8351], ["O", "2a", 0.8341, 0.0651, 0.0259], ["O", "2a", 0.8343, 0.1182, 0.1937], ["O", "2a", 0.8972, 0.3928, 0.0469], ["O", "2a", 0.8896, 0.4255, 0.2134], ["O", "2a", 0.9443, 0.2404, 0.3903]], "relaxed_in": "r²SCAN", "before_relaxation": {"source": "a guess, made by putting other elements into another crystal's structure, and relaxing or resizing it with learned potentials", "space_group": "Pc", "cell": {"a": 8.492, "b": 8.724, "c": 14.539, "beta": 124.81}, "sites": [["In", "2a", 0, 0.2239, 0], ["Ta", "2a", 0.2386, 0.2177, 0.7395], ["Ta", "2a", 0.5071, 0.2822, 0.5056], ["Ta", "2a", 0.7405, 0.2795, 0.2387], ["P", "2a", 0.1163, 0.1304, 0.4717], ["P", "2a", 0.3438, 0.3676, 0.9782], ["P", "2a", 0.4056, 0.1351, 0.2648], ["P", "2a", 0.6206, 0.3709, 0.765], ["P", "2a", 0.8311, 0.0012, 0.6149], ["P", "2a", 0.911, 0.4999, 0.6301], ["O", "2a", 0.0043, 0.1081, 0.6904], ["O", "2a", 0.0865, 0.0371, 0.9485], ["O", "2a", 0.1023, 0.4146, 0.6857], ["O", "2a", 0.1881, 0.1764, 0.5917], ["O", "2a", 0.1981, 0.3799, 0.0046], ["O", "2a", 0.2133, 0.1934, 0.1728], ["O", "2a", 0.2643, 0.1812, 0.449], ["O", "2a", 0.2847, 0.2511, 0.8842], ["O", "2a", 0.3733, 0.4778, 0.4391], ["O", "2a", 0.3944, 0.03, 0.7971], ["O", "2a", 0.4738, 0.3318, 0.7908], ["O", "2a", 0.4854, 0.2366, 0.3691], ["O", "2a", 0.5194, 0.3414, 0.639], ["O", "2a", 0.5415, 0.3138, 0.0791], ["O", "2a", 0.5583, 0.1396, 0.2388], ["O", "2a", 0.6451, 0.0893, 0.5738], ["O", "2a", 0.6548, 0.4541, 0.2842], ["O", "2a", 0.7536, 0.3767, 0.572], ["O", "2a", 0.7995, 0.2776, 0.8296], ["O", "2a", 0.8276, 0.06, 0.0178], ["O", "2a", 0.8455, 0.1216, 0.1953], ["O", "2a", 0.8749, 0.3897, 0.042], ["O", "2a", 0.9045, 0.4276, 0.2248], ["O", "2a", 0.9354, 0.2297, 0.3946]]}}, "notes_on_the_results": {"notes": ["DFT reaches this structure both by itself and after a learned potential has taken the relaxation's first steps. No distortion of lower symmetry was looked for, except any that an order of spins or orbitals brings, so the crystal may be unstable against one.", "Through its 6 O, In shares corners with 6 P. Through its 6 O, each Ta shares corners with 6 P. Through its 4 O, each P shares corners with 1 In and 3 Ta.", "The formation energy is relative to tetragonal In, bcc Ta, black P (measured enthalpies usually start from red P or else from white P, which lies higher) and O₂ molecules.", "The relaxed crystal is itself among the listed phases, one built by analogy with a form of InSb₃P₆O₂₄.", "No moments survive from a start with parallel spins.", "The band gap is indirect, from a point near k = (0.3, 0, −0.75) to a point near k = (0.47, 0.5, −0.52). The least direct gap lies at a point near k = (0.46, 0.5, −0.6). Here k is in the reciprocal axes of the conventional cell."]}, "run_times": {"relaxation_and_ground_state": ["The learned potential PET-MAD, first guess at the structure, which DFT may not use (68 atoms): 26 s on 4 vCPUs (Intel Xeon).", "r²SCAN single point, 4 runs (68 atoms): from 13 s (8 k-points) to 54 s (48 k-points) on 16 vCPUs, summing to 1.8 min.", "r²SCAN relaxation, 2 runs (68 atoms, 6 steps): 43 s (8 k-points) and 59 s (12 k-points) on 16 vCPUs (Intel Xeon).", "r²SCAN single point with band energies, 3 runs (68 atoms, 12 k-points): from 26 s (bands at 20 k-points) to 58 s (bands at 51 k-points) on 16 vCPUs (AMD EPYC), summing to 2.2 min.", "r²SCAN+SOC single point with band energies (68 atoms, 8 k-points, bands at 15 k-points): 95 s on 16 vCPUs (AMD EPYC).", "Together these used 2.0 vCPU-hours."]}}